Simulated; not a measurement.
{"capacitor": "A film of tetragonal (P4mm) BaTiO₃ (001), 17 cation planes thick, ending in BaO, at the polar bulk's lattice, between RuO₂-ended SrRuO₃(001) electrodes", "model": "It's a periodic stack at 0 K, which starts as one domain with abrupt, coherent interfaces, though the search may move their outermost anions. One slab of the electrode joins the film's top to the next image's bottom, which shorts the capacitor. The cell's area is 15.7 Å², each plane has 1 of the film's cations, and the electrodes are strained onto it. All but three planes at each face of the film move sideways as one, so in its middle the octahedra can't tilt, nor the film polarise in its plane. Each electrode is centred on the fourfold axis of a simple perovskite's cell, and the stack is held to whatever symmetry it has.", "method": "Plane-wave PAW DFT in VASP 6.6.1 at 520 eV, with 6 irreducible k-points, Gaussian smearing of 0.15 eV and no spin. For each face the learned potential PET-MAD proposed structures, from the registries that keep a simple perovskite's fourfold axis, at one orientation of the electrode. The whole stack's atoms and its third cell vector were then relaxed in r²SCAN+rVV10, with PET-MAD proposing the steps. Every other method is a single point on that structure. A barrier is the distance from the Fermi level to the film's band edge, extrapolated to its outermost cations along the straight line of the electrostatic potential at its middle's atoms, whose slope is the field. In a polar (001) fluorite that line is fitted with a tail from each face, which falls to 31% a plane, so its field is the one that the middle would have without the faces' distortions. r²SCAN+rVV10's edges are those of a crystal that repeats the film's middle, on a Γ-centred mesh and without spin–orbit coupling. Each other method's edges are those, moved by its difference from r²SCAN+rVV10 in the bulk. r²SCAN+rVV10, PBEsol, LDA and RPBE, whose gaps are too small, are each self-consistent in the whole stack, as is TASK, whose gap is wider. The values with HSE06's edges keep r²SCAN+rVV10's potential and Fermi level in the stack. The polarisation is the Berry phase of the crystal that repeats the middle, and the displacement field adds the electrons' response to the film's field, by PBEsol's optical permittivity. A layer's offset is null where it lacks a fifth or more of the bulk's anions. A contact is a pair within 1.2 times the sum of its covalent radii, and isn't a bond where anions lie between two metals.", "known_errors": "These ideal interfaces miss our marks against measured ones, which are rough, oxidised and full of defects. Our 52 barriers with HSE06's edges are a mean of 0.6 eV (28%) off, counting three that we couldn't calculate as wholly wrong, and their changes between electrodes 0.47 eV (94%), with 71% of signs right. In GaN the Fermi level always came out too near the valence band, by up to 1.2 eV. In our own tests, HSE06 in the whole stack differed from its edges alone by a mean of 0.15 eV, and by up to 0.7 (25%). An electrode twice as thick moved two stacks' barriers by up to 0.07 eV (3%), and Quantum ESPRESSO matched VASP's PBEsol barriers to a mean of 0.01 eV (under 1%). The barriers' changes on switching also miss our mark. Eight are a mean of 0.7 eV (130%) from measured ones, which is worse than guessing no change. SrRuO₃'s screening length on BaTiO₃ is 2.1 and 3.4 times two measured ones. An electrode twice as thick moved two stacks' changes by 0.05 eV (14 and 10%). Faces of nearly the same energy can have very different barriers, and the search can miss a lower one. Between HfO₂, Hf₀.₅Zr₀.₅O₂ and ZrO₂ on one electrode, beyond the usual shift between those films, 30% of the barriers differed by over 0.25 eV (14% of their mean), and the worst by 2.5 eV, which can reverse the change on switching. So such a difference may come from the face that was found, and not from the film or electrode.", "numerical_checks": "The relaxation took 6 DFT points, and left a largest force of 0.020 eV/Å. A single point with spin ended with moments of up to 1.45 µB, on Ru, and an energy 1.182 eV a cell lower. A finer k-mesh moves PBEsol's barriers by up to 0.009 eV (0.5% of its gap), and the voltage across the film from -0.682 to -0.682 V (by 0%). Spin moves r²SCAN+rVV10's barriers by up to 0.126 eV (5.6% of its gap), and the voltage across the film from -0.761 to -0.707 V (by 7%).", "doubts": ["Some of these results are doubtful; see the notes after them."], "the_film's_bulk": {"lattice": "stress-free", "atoms_in_its_cell": 5, "that_cell's_r²SCAN+rVV10_edges_A": [3.965, 3.965, 4.061], "angles_deg": [90.0, 90.0, 90.0], "gaps_eV": {"r²SCAN+rVV10": 2.23, "PBEsol": 1.83, "LDA": 1.78, "RPBE": 1.91, "TASK": 2.62, "HSE06": 3.33}, "the_polar_phase's_r²SCAN+rVV10_polarisation_across_the_film_uC_per_cm2": 34.4, "its_PBEsol_optical_permittivity": 5.65}, "the_electrodes": {"crystal": "cubic perovskite SrRuO₃", "face": "RuO₂-ended SrRuO₃(001)", "r²SCAN+rVV10_bulk_a_b_c_A": [3.919, 3.919, 3.919], "principal_strains_to_fit_the_film_percent": [1.2, 1.2], "atomic_planes": 7, "atoms_in_its_first_plane": {"Ru": 1, "O": 2}}, "on_switching": {"about": "The downward state is the upward one inverted. Each electrode keeps one registry in both polarities, but its bonding can change. The effective screening length is ε₀ times the barrier's change over the displacement field's, and is negative where that bonding outweighs the imperfect screening.", "either_electrode": {"electron_barrier_with_the_polarisation_pointing_away_less_towards_it_eV": {"r²SCAN+rVV10": 0.76, "PBEsol": 0.68, "LDA": 0.68, "RPBE": 0.7, "TASK": 0.84, "the_methods_agree_in_sign": "yes", "PBEsol_on_a_finer_k-mesh": 0.68, "r²SCAN+rVV10_with_spin": 0.71}, "r²SCAN+rVV10_effective_screening_length_A": 0.168}}, "polarised_upwards": {"outcome": "It stays polar, with 62% of the bulk's polarisation across its middle.", "between_the_outermost_cation_planes_A": 32.16, "barriers_at_the_bottom_and_top_eV": {"HSE06's edges on r²SCAN+rVV10's line-up": {"for_electrons": [1.47, 0.71], "for_holes": [1.84, 2.61]}, "r²SCAN+rVV10": {"for_electrons": [1.07, 0.31], "for_holes": [1.13, 1.89]}, "PBEsol": {"for_electrons": [0.78, 0.1], "for_holes": [1.02, 1.71]}, "LDA": {"for_electrons": [0.74, 0.05], "for_holes": [1.02, 1.7]}, "RPBE": {"for_electrons": [0.86, 0.15], "for_holes": [1.03, 1.73]}, "TASK": {"for_electrons": [1.28, 0.44], "for_holes": [1.32, 2.16]}, "PBEsol_on_a_finer_k-mesh": {"for_electrons": [0.79, 0.11], "for_holes": [1.01, 1.7]}, "r²SCAN+rVV10_with_spin": {"for_electrons": [0.95, 0.24], "for_holes": [1.25, 1.96]}}, "upward_field_in_the_film_MV_per_cm": {"r²SCAN+rVV10": -2.4, "PBEsol": -2.1, "LDA": -2.1, "RPBE": -2.2, "TASK": -2.6}, "r²SCAN+rVV10_in_the_middle": {"upward_polarisation_of_its_structure_at_no_field_uC_per_cm2": 21.2, "upward_displacement_field_uC_per_cm2": 20.0, "strain_across_the_film_percent": -1.0}, "r²SCAN+rVV10_cation_planes_from_the_bottom": {"height_A": [0.0, 2.04, 4.01, 6.07, 8.02, 10.08, 12.04, 14.1, 16.06, 18.12, 20.08, 22.14, 24.1, 26.16, 28.12, 30.17, 32.16], "cations'_offset_above_their_layer's_anions_A": [0.03, 0.08, 0.07, 0.08, 0.07, 0.08, 0.07, 0.08, 0.07, 0.08, 0.06, 0.09, 0.07, 0.08, 0.07, 0.07, 0.1], "that_offset_in_the_bulk_A": [0.13, 0.14, 0.13, 0.14, 0.13, 0.14, 0.13, 0.14, 0.13, 0.14, 0.13, 0.14, 0.13, 0.14, 0.13, 0.14, 0.13], "states_at_the_Fermi_level_per_eV_and_cation": [0.024, 0.026, 0.00094, 0.0012, 2.1e-05, 6.4e-05, 9.9e-07, 1.7e-06, 1.4e-07, 1.3e-05, 1.4e-06, 0.00022, 2.1e-05, 0.0031, 0.00087, 0.05, 0.025], "cations'_mean_Bader_charge_e": [1.57, 2.29, 1.56, 2.3, 1.56, 2.3, 1.56, 2.3, 1.56, 2.3, 1.56, 2.3, 1.56, 2.3, 1.56, 2.29, 1.56]}, "r²SCAN+rVV10_interfaces": {"bottom": {"outermost_cations_to_the_electrode's_first_plane_A": 2.06, "that_plane's_buckling_A": 0.09, "outermost_non-metals'_heights_beyond_those_cations_A": {"O": [0.03]}, "contacts_from_the_film_to_the_electrode": [{"pair": "O–Ru", "per_nm2": 6.4, "shortest_and_mean_A": [1.97, 1.97]}, {"pair": "Ba–O", "per_nm2": 25.4, "shortest_and_mean_A": [2.88, 2.88]}, {"pair": "Ba–Ru", "per_nm2": 25.4, "shortest_and_mean_A": [3.45, 3.45]}, {"pair": "Ba–Sr", "per_nm2": 6.4, "shortest_and_mean_A": [3.97, 3.97]}], "Bader_charge_of_the_electrode's_nearer_half_e_per_nm2": -1.1, "outermost_non-metals'_mean_Bader_charges_e": {"O": -1.17}, "search": "Of 2 structures relaxed on PET-MAD, no other was distinct and low enough to try in DFT."}, "top": {"outermost_cations_to_the_electrode's_first_plane_A": 1.98, "that_plane's_buckling_A": 0.03, "outermost_non-metals'_heights_beyond_those_cations_A": {"O": [-0.1]}, "contacts_from_the_film_to_the_electrode": [{"pair": "O–Ru", "per_nm2": 6.4, "shortest_and_mean_A": [2.05, 2.05]}, {"pair": "Ba–O", "per_nm2": 25.4, "shortest_and_mean_A": [2.81, 2.81]}, {"pair": "Ba–Ru", "per_nm2": 25.4, "shortest_and_mean_A": [3.42, 3.42]}, {"pair": "Ba–Sr", "per_nm2": 6.4, "shortest_and_mean_A": [3.93, 3.93]}], "Bader_charge_of_the_electrode's_nearer_half_e_per_nm2": -1.78, "outermost_non-metals'_mean_Bader_charges_e": {"O": -1.19}, "search": "Of 2 structures relaxed on PET-MAD, no other was distinct and low enough to try in DFT."}}, "r²SCAN+rVV10_structure": {"formula": "Ba9O36Ti8Ru4Sr3", "cell_A": [[3.965, 0.0, 0.0], [0.0, 3.965, 0.0], [0.0, 0.0, 47.803]], "atoms_x_y_z_A": "O 0.00 1.98 -5.94; O 1.98 3.97 -5.94; Ru 1.98 1.98 -5.92; O 1.98 1.98 -4.00; Sr 0.00 3.97 -3.97; O 0.00 1.98 -2.09; O 1.98 3.97 -2.09; Ru 1.98 1.98 -2.00; O 1.98 1.98 -0.03; Ba 0.00 3.97 0.00; O 1.98 3.97 1.97; O 0.00 1.98 1.97; Ti 1.98 1.98 2.04; O 1.98 1.98 3.94; Ba 0.00 3.97 4.01; O 1.98 3.97 5.98; O 0.00 1.98 5.98; Ti 1.98 1.98 6.07; O 1.98 1.98 7.96; Ba 0.00 3.97 8.02; O 1.98 3.97 10.00; O 0.00 1.98 10.00; Ti 1.98 1.98 10.08; O 1.98 1.98 11.97; Ba 0.00 3.97 12.04; O 1.98 3.97 14.02; O 0.00 1.98 14.02; Ti 1.98 1.98 14.10; O 1.98 1.98 15.99; Ba 0.00 3.97 16.06; O 1.98 3.97 18.04; O 0.00 1.98 18.04; Ti 1.98 1.98 18.12; O 1.98 1.98 20.01; Ba 0.00 3.97 20.08; O 1.98 3.97 22.06; O 0.00 1.98 22.06; Ti 1.98 1.98 22.14; O 1.98 1.98 24.03; Ba 0.00 3.97 24.10; O 1.98 3.97 26.08; O 0.00 1.98 26.08; Ti 1.98 1.98 26.16; O 1.98 1.98 28.05; Ba 0.00 3.97 28.12; O 1.98 3.97 30.09; O 0.00 1.98 30.09; Ti 1.98 1.98 30.17; O 1.98 1.98 32.06; Ba 0.00 3.97 32.16; Ru 1.98 1.98 34.11; O 0.00 1.98 34.15; O 1.98 3.97 34.15; O 1.98 1.98 36.08; Sr 0.00 3.97 36.09; Ru 1.98 1.98 38.02; O 0.00 1.98 38.02; O 1.98 3.97 38.02; Sr 0.00 3.97 39.95; O 1.98 1.98 39.95"}}, "notes_on_the_results": {"doubts": ["In this stack, spin moves r²SCAN+rVV10's barriers by up to 0.126 eV (5.6% of its gap), and the voltage across the film from -0.761 to -0.707 V (by 7%).", "In this stack, in PBEsol, LDA and RPBE a band edge at a face is within 0.3 eV of the Fermi level or past it, which may pin those methods there."]}, "run_times": ["r²SCAN+rVV10 relaxation of the film's bulk crystal in VASP (5 atoms): 494 s on 32 vCPUs (AMD EPYC).", "r²SCAN+rVV10, PBEsol, LDA, RPBE, TASK band edges of the film's bulk crystal in VASP (5 atoms): 51 s on 32 vCPUs (AMD EPYC).", "HSE06 band edges of the film's bulk crystal in VASP (5 atoms): 881 s on 32 vCPUs (AMD EPYC).", "r²SCAN+rVV10 Berry phases and PBEsol optical permittivity of the film's bulk crystal in VASP (5 atoms): 1,003 s on 32 vCPUs (AMD EPYC).", "r²SCAN+rVV10 relaxation of an electrode's bulk crystal in VASP (5 atoms): 482 s on 16 vCPUs (AMD EPYC).", "search for an interface's structure with the learned potential PET-MAD, 2 runs (35 atoms): 36 to 38 s each on 8 vCPUs (AMD EPYC).", "first relaxation of a capacitor with the learned potential PET-MAD (60 atoms): 17 s on 8 vCPUs (Intel Xeon).", "r²SCAN+rVV10 relaxation of a capacitor in VASP, with steps from PET-MAD (60 atoms): 2,366 s on 32 vCPUs (Intel Xeon).", "r²SCAN+rVV10 single point of a capacitor in VASP, with Bader charges by critic2 (60 atoms): 372 s on 32 vCPUs (AMD EPYC).", "PBEsol, LDA, RPBE single points of a capacitor in VASP (60 atoms): 368 s on 32 vCPUs (AMD EPYC).", "PBEsol single point of a capacitor in VASP (60 atoms): 330 s on 32 vCPUs (AMD EPYC).", "r²SCAN+rVV10 single point of a capacitor with spin in VASP (60 atoms): 1,274 s on 32 vCPUs (Intel Xeon).", "TASK single point of a capacitor in VASP (60 atoms): 438 s on 32 vCPUs (AMD EPYC).", "r²SCAN+rVV10 band edges and Berry phase of a crystal that repeats the film's middle in VASP (5 atoms): 101 s on 32 vCPUs (AMD EPYC)."]}